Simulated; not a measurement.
{"material": "amorphous C₄₃Si₃₉N₁₈ at 2.708 g/cm³", "family": "covalent amorphous films", "design": {"base": "C", "second": "N", "second_percent": 18, "third": "Si", "third_percent": 39, "fourth": null, "fourth_percent": 0, "packing": 96}, "nominal_atomic_percent": {"C": 43.0, "N": 18.0, "Si": 39.0}, "method": "One cell of this glass, which learned potentials quenched from the melt and DFT then relaxed. One cell's values scatter about the glass's. Springs hindered gas molecules from forming while it was hot, and where there is Si they also hinder any O from bonding to C or H. The density is an input. So fast a quench leaves far more dangling bonds than a real film has, and the composition may really crystallise or unmix. VASP then calculated the cells in r²SCAN+rVV10 at one k-point, without spin. A cell counts as relaxed if no force is over 0.15 eV/Å. A learned potential proposes how the ions follow a strain or a field, and directions in which it slides are pinned. That can leave one cell's modulus a fifth too high. The moduli are Voigt's averages, an upper bound. Neighbours are counted within 0.4 Å of the sum of their covalent radii but not across four-membered rings, and their means are over the atoms other than hydrogen. The mean bond length averages each kind of bond's median, and leaves out bonds to hydrogen. The formation energy is from the elements' crystals and molecules, whose runs had their own cutoff and k-meshes, with no correction. The electrons' responses are plain r²SCAN's. The spectrum is of independent electrons on a finer mesh, with the empty bands raised by HSE06's shift. The index is at 633 nm, from ε∞ in a finite field, with that spectrum's dispersion. A defect's absorption can pull a cell's index below √ε∞.", "check_against_measurements": {"summary": "Against measurements on deposited films, at their measured densities, this method's mean error, and its root-mean-square error in a change, were: Young's modulus 15% high and 31% (9 cases, and 4 with no value); index 31% high and 76% (10 cases, and 7 with no value); dielectric constant κ 4% low and 23% (13 cases, and 1 with no value). Over amorphous materials of all sorts, they were 1% high and 2% for 50 bond lengths, and 1% high and 13% for 53 coordination numbers. The index did no better than predicting no change. No formation energy or thermal conductivity was compared.", "properties": {"Young's modulus": {"bar": "missed, with an error in a change of 31%, against a bar of 22% and 143% for predicting no change", "least_change_taken_as_resolved": "37%"}, "dielectric constant κ": {"bar": "missed, with an error in a change of 23%, against a bar of 15% and 40% for predicting no change", "least_change_taken_as_resolved": "27%"}, "mean bond length": {"bar": "missed, with an error in a change of 2.7% among films, against a bar of 2% and 22% for predicting no change", "least_change_taken_as_resolved": "4%"}, "mean coordination number": {"bar": "missed, with an error in a change of 13% (15% among films), against a bar of 10% and 69% for predicting no change", "least_change_taken_as_resolved": "17%"}}, "failed": {"refractive index": "an error in a change of 76%, against a bar of 3.5% and 18% for predicting no change"}}, "atoms_in_the_cell": {"C": 43, "N": 18, "Si": 39}, "density_g_per_cm3": 2.708, "youngs_modulus_gpa": 251.551, "mean_coordination": 3.54, "mean_bond_length_angstrom": 1.788, "formation_energy_ev_per_atom": 0.021, "pressure_gpa": -3.913, "bulk_modulus_gpa": 152.656, "shear_modulus_gpa": 102.643, "hse06_gap_between_levels_at_gamma_ev": 0.729, "failures": ["It gave no response to a field. Its ε∞ was very uneven or far too large, as a level in the gap can make it, and is left out."], "structure_from_the_learned_potential": {"cubic_cell_side_angstrom": 10.455, "positions_angstrom": {"C": [[7.747, 5.366, 0.2], [6.26, 2.047, 7.455], [5.516, 9.368, 9.184], [9.287, 5.391, 5.699], [5.748, 4.53, 5.561], [4.649, 6.88, 3.996], [0.962, 6.924, 3.63], [3.282, 9.86, 3.649], [1.497, 6.797, 6.977], [8.546, 9.974, 4.956], [5.895, 1.54, 10.375], [9.558, 9.596, 5.861], [6.362, 3.453, 2.155], [6.692, 9.983, 1.757], [9.579, 8.087, 2.304], [0.331, 8.047, 3.046], [8.05, 6.921, 0.376], [3.967, 3.4, 10.162], [0.723, 8.111, 6.923], [6.854, 2.862, 3.21], [6.484, 8.91, 2.78], [4.407, 6.87, 6.576], [4.648, 9.612, 6.369], [7.305, 2.261, 4.281], [6.401, 8.598, 8.498], [2.691, 1.321, 7.151], [3.625, 10.338, 0.865], [3.436, 1.141, 8.402], [10.234, 2.863, 0.248], [2.651, 2.871, 10.423], [9.746, 1.22, 7.995], [3.77, 6.863, 5.195], [2.88, 8.954, 1.169], [0.872, 7.035, 0.184], [1.821, 0.191, 6.62], [4.684, 3.418, 5.044], [10.053, 4.505, 5.358], [8.469, 3.645, 8.599], [9.875, 8.304, 6.356], [7.432, 1.746, 10.33], [1.072, 5.762, 0.762], [1.379, 9.351, 7.602], [2.593, 8.868, 8.452]], "N": [[4.99, 5.714, 1.009], [9.304, 8.918, 9.544], [3.703, 7.943, 1.781], [9.151, 1.215, 2.409], [5.699, 5.152, 8.599], [3.885, 2.324, 2.452], [2.881, 4.962, 2.805], [7.154, 6.031, 2.953], [1.111, 10.306, 10.131], [3.279, 4.291, 7.153], [7.097, 7.447, 5.481], [0.416, 3.575, 2.836], [0.924, 4.127, 8.662], [10.141, 1.737, 4.97], [2.177, 3.012, 4.748], [1.392, 0.832, 2.372], [8.159, 6.564, 8.037], [3.129, 6.018, 9.07]], "Si": [[4.441, 5.177, 9.861], [0.168, 2.055, 1.896], [1.185, 4.052, 10.404], [7.943, 7.868, 9.186], [4.847, 5.139, 7.052], [4.622, 8.565, 3.13], [5.714, 8.205, 6.729], [9.715, 7.823, 0.493], [3.177, 2.911, 6.136], [6.239, 2.714, 5.748], [8.762, 1.155, 4.12], [3.451, 3.518, 3.646], [7.325, 8.879, 4.396], [1.598, 9.496, 2.643], [4.992, 2.133, 8.799], [7.841, 1.929, 8.378], [10.411, 10.112, 8.876], [6.548, 5.168, 1.566], [2.007, 5.165, 7.93], [5.46, 10.235, 0.395], [6.241, 6.044, 4.447], [3.905, 6.271, 2.273], [5.003, 2.656, 1.154], [8.486, 3.514, 0.039], [0.504, 3.169, 4.51], [3.114, 7.261, 7.855], [10.139, 2.942, 8.736], [7.921, 0.713, 1.347], [1.991, 7.116, 5.181], [7.833, 7.474, 2.204], [1.873, 8.602, 10.161], [1.142, 5.274, 2.578], [3.152, 0.824, 2.429], [0.037, 0.695, 6.291], [3.116, 9.691, 5.44], [4.128, 9.914, 8.088], [7.449, 5.147, 8.793], [8.638, 6.907, 6.426], [2.515, 0.934, 10.088]]}}, "structure_relaxed_by_dft": {"cubic_cell_side_angstrom": 10.455, "positions_angstrom": {"C": [[7.755, 5.36, 0.212], [6.227, 2.006, 7.463], [5.508, 9.367, 9.175], [9.248, 5.388, 5.71], [5.78, 4.533, 5.591], [4.654, 6.838, 3.996], [0.955, 6.895, 3.623], [3.303, 9.86, 3.627], [1.497, 6.823, 6.96], [8.562, 9.968, 4.938], [5.893, 1.498, 10.382], [9.553, 9.609, 5.854], [6.372, 3.446, 2.148], [6.67, 9.965, 1.756], [9.567, 8.077, 2.372], [0.347, 8.064, 3.091], [8.078, 6.915, 0.405], [4.037, 3.401, 10.146], [0.683, 8.128, 6.968], [6.857, 2.846, 3.197], [6.474, 8.899, 2.784], [4.416, 6.881, 6.559], [4.686, 9.631, 6.331], [7.287, 2.24, 4.283], [6.411, 8.613, 8.488], [2.704, 1.337, 7.115], [3.601, 10.313, 0.851], [3.43, 1.192, 8.364], [10.26, 2.874, 0.229], [2.675, 2.797, 10.424], [9.746, 1.203, 7.993], [3.784, 6.842, 5.191], [2.835, 8.932, 1.178], [0.906, 7.046, 0.18], [1.84, 0.167, 6.569], [4.674, 3.436, 5.039], [10.037, 4.522, 5.358], [8.452, 3.637, 8.583], [9.856, 8.297, 6.386], [7.452, 1.734, 10.342], [1.064, 5.75, 0.703], [1.379, 9.372, 7.577], [2.625, 8.897, 8.405]], "N": [[4.998, 5.715, 1.02], [9.339, 8.897, 9.572], [3.678, 7.925, 1.783], [9.154, 1.209, 2.398], [5.694, 5.187, 8.603], [3.909, 2.321, 2.476], [2.815, 4.972, 2.751], [7.168, 6.021, 2.985], [1.131, 10.299, 10.121], [3.28, 4.314, 7.148], [7.076, 7.448, 5.505], [0.362, 3.582, 2.836], [0.912, 4.125, 8.613], [10.141, 1.752, 4.978], [2.158, 3.063, 4.743], [1.388, 0.832, 2.402], [8.176, 6.565, 8.067], [3.115, 6.035, 9.066]], "Si": [[4.431, 5.177, 9.866], [0.174, 2.052, 1.887], [1.284, 3.983, 10.35], [7.946, 7.875, 9.222], [4.855, 5.149, 7.054], [4.612, 8.545, 3.124], [5.723, 8.199, 6.728], [9.735, 7.849, 0.574], [3.166, 2.935, 6.13], [6.224, 2.713, 5.744], [8.768, 1.169, 4.112], [3.431, 3.538, 3.626], [7.2, 8.95, 4.475], [1.604, 9.498, 2.676], [4.973, 2.185, 8.841], [7.826, 1.909, 8.386], [10.417, 10.12, 8.884], [6.559, 5.169, 1.585], [2.002, 5.177, 7.917], [5.437, 10.209, 0.391], [6.256, 6.033, 4.471], [3.889, 6.259, 2.261], [5.011, 2.655, 1.148], [8.497, 3.513, 0.047], [0.487, 3.182, 4.503], [3.116, 7.277, 7.836], [10.128, 2.938, 8.724], [7.933, 0.673, 1.337], [2.011, 7.069, 5.146], [7.854, 7.464, 2.249], [1.91, 8.6, 10.097], [1.038, 5.263, 2.566], [3.159, 0.828, 2.421], [0.05, 0.706, 6.296], [3.131, 9.697, 5.417], [4.138, 9.961, 8.061], [7.446, 5.146, 8.805], [8.616, 6.903, 6.451], [2.525, 0.946, 10.118]]}}, "run_times": ["melt and quenches on learned NEPs in LAMMPS, and an anneal on PET-MAD-S 1.6, 6 runs (100 atoms): 4,548 to 4,763 s each on 4 vCPUs (AMD EPYC).", "r²SCAN+rVV10 relaxation in VASP, 6 runs (100 atoms): 381 to 805 s each on 16 vCPUs (AMD EPYC).", "r²SCAN response to a field in VASP, 4 runs (100 atoms): 1,232 to 2,646 s each on 16 vCPUs (AMD EPYC).", "r²SCAN+rVV10 force constants in VASP, 4 runs (100 atoms): 436 to 599 s each on 16 vCPUs (AMD EPYC, Intel Xeon).", "r²SCAN+rVV10 elastic constants in VASP, 6 runs (100 atoms): 691 to 897 s each on 16 vCPUs (AMD EPYC, Intel Xeon).", "HSE06 levels in VASP, 4 runs (100 atoms): 82 to 111 s each on 16 vCPUs (AMD EPYC, Intel Xeon).", "r²SCAN optical spectrum in VASP, 4 runs (100 atoms): 312 to 583 s each on 16 vCPUs (AMD EPYC, Intel Xeon)."]}